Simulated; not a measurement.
{"formula": "LaPd2Ge2", "space_group": "I4/mmm", "property": "surface energy and work function", "of": {"face": "(0 0 1)", "termination": "half a plane of La, with Ge at 1.26 Å beneath it as cut"}, "method": {"name": "r²SCAN on a slab", "program": "dft", "known_error": "In our r²SCAN tests, work functions were 0.2 eV too low on average and up to 0.7 (37 faces of 16 crystals), and five elements' mean surface energies within 21% of measurement; compounds' are untested."}, "notes": ["The surface stress is rough: in our test on one face of a metal, it went from 0.8 to 1.9 N/m with the mesh and the thickness.", "The cut leaves half of one plane on each side, and a face that ends in a whole plane can have very different values.", "The cut breaks 20.8 La–Ge (3.35 Å), 20.8 La–Pd (3.35 Å) and 5.2 Ge–Ge (2.51 Å) bonds per nm², for the two new faces together.", "The slab is bare and stoichiometric. A learned potential (PET-OMat) chose its cut and starting positions, from which r²SCAN relaxed it. A reconstruction may have been missed, and no other thickness was tried."], "caution": "The crystal's structure or ground state is in some doubt; see the notes after the results.", "structure": {"cell": {"a": 4.387, "c": 10.113}, "sites": [["La", "2a", 0, 0, 0], ["Pd", "4d", 0, 0.5, 0.25], ["Ge", "4e", 0, 0, 0.3758]], "relaxed_in": "r²SCAN", "starting_structure": "a calculated one from the Materials Project", "slab": {"atoms": 30, "thickness_A": 15.2, "surface_cell": {"a": 4.39, "b": 8.77, "gamma": 90.0}}}, "values": {"surface_energy_J_per_m2": 1.3, "work_function_eV": 2.48, "tensile_surface_stress_averaged_over_directions_N_per_m": 1.0, "outer_atoms_move_out_from_slab_middle_A": {"La": -0.37}}, "ground_state": {"method": "r²SCAN", "program": "dft", "energy_above_hull_meV_per_atom": 0, "magnetic_order": "none"}, "notes_on_the_results": {"notes": ["Another cut of this face gives 1.27 J/m², as the mean of its two sides.", "The remaining notes are on the crystal's structure and ground state.", "Learned potentials relaxed some other structures of this formula and put them higher, and DFT didn't calculate them, so one may still be lower."]}, "run_times": {"this_property": ["The learned potential PET-OMat, first guess at the structure, which DFT may not use (5 atoms): 9 s on 4 vCPUs (AMD EPYC).", "The learned potential PET-OMat, screening and relaxations of candidate slabs, 3 runs (at most 112 atoms): from 27 s (1 face) to 2.5 min (13 faces) on 16 vCPUs, summing to 3.5 min.", "r²SCAN relaxation in a fixed cell, 5 runs (cell with vacuum): from 21 s (15 atoms, 81 k-points, 5 steps) to 88 s (40 atoms, 36 k-points, 5 steps) on 16 vCPUs (AMD EPYC), summing to 5.0 min.", "r²SCAN single point, 6 runs: from 21 s (10 atoms, 1,183 k-points) to 69 s (30 atoms, 91 k-points, cell with vacuum) on 16 vCPUs (AMD EPYC), summing to 4.6 min.", "r²SCAN single point, 4 runs: from 19 s (5 atoms, 13×13×13 k-mesh) to 70 s (5 atoms, 2,275 k-points) on 4 vCPUs (AMD EPYC), summing to 3.3 min.", "Together these used 3.7 vCPU-hours.", "These runs were for 5 cuts of its faces together."]}}